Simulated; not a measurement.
{"formula": "Na16Ba6N", "space_group": "Im-3m", "property": "Bader charges", "method": {"name": "r²SCAN, with Bader's analysis of the density", "program": "our DFT code", "known_error": "In our tests on over 100 crystals, our DFT code's and VASP's mean charges of an element differed by 0.01 e in the median, and by about 0.3 e at most, in perchlorates, where our DFT code's match a calculation with all the electrons."}, "notes": ["Sites are numbered by element in the order of the structure's list, and are given only where an element's atoms differ by 0.05 e or more.", "A Bader charge is not an oxidation state: in a salt it's usually smaller, and in an alloy it also counts how the atoms share the space.", "Our own script averages the atoms' charges, and gives any maximum of the density on a bond between two like atoms of a non-metal or metalloid to those atoms.", "Electrons between the atoms, as in an electride, count as an atom's unless the density has a maximum there."], "caution": "The crystal's structure or ground state is in some doubt; see the notes after the results.", "values": {"mean_charges_e": {"Na": 0.12, "Ba": 0.56, "N": -1.91}, "charges_of_unlike_sites_e": {"Na1": -0.23, "Na2": 0.23}, "mean_basin_volumes_Å3": {"Na": 31.9, "Ba": 54.2, "N": 22.2}, "electrons_outside_the_atoms_per_formula_unit": 3.37}, "structure": {"cell": {"a": 12.445}, "sites": [["Na", "8c", 0.25, 0.25, 0.25], ["Na", "24h", 0, 0.3472, 0.3472], ["Ba", "12e", 0.2262, 0, 0], ["N", "2a", 0, 0, 0]], "relaxed_in": "r²SCAN", "starting_structure": "a calculated one from the Materials Project"}, "ground_state": {"method": "r²SCAN", "program": "our DFT code", "energy_above_hull_meV_per_atom": 12, "magnetic_order": "ferromagnetic"}, "notes_on_the_results": {"notes": ["The density has maxima away from the nuclei, whose 3.37 electrons per formula unit belong to no atom.", "The basins leave out 11% of the cell, where the density is under 0.001 electrons per bohr³ or belongs to no atom.", "The remaining notes are on the crystal's structure and ground state.", "DFT often gives a metal weak moments that the real one lacks, so this one's may not be real."]}, "run_times": {"this_property": ["Our DFT code, r²SCAN single point with Bader charges (23 atoms, 5×5×5 k-mesh, spin-polarised): 47 s on 16 vCPUs (AMD EPYC)."]}}